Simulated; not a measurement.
{"formula": "Bi3TiNbO9", "space_group": "P2_1", "property": "refractive index and optical absorption", "method": {"name": "r²SCAN with spin–orbit coupling, by independent particles, with the shift that would give HSE06's gap without the coupling, and without excitons, local fields or phonons", "program": "dft", "known_error": "In our tests it missed 15 measured gaps of compounds of Tl, Pb or Bi by 0.4 eV on average, mostly too low, and eight refractive indices were 4% too high."}, "notes": ["Each transition is smeared by 0.1 eV, which limits how well an onset is placed.", "The onsets share the error of HSE06's gap. In our tests on 25 oxides of early transition metals to which it gave 2 to 4 eV, HSE06 missed the measured gap, mostly an edge of absorption, by 0.4 eV on average, and was usually too wide.", "The remaining notes are on the crystal's structure and ground state.", "With spin–orbit coupling a gap in r²SCAN is usually too narrow, so it needn't be nearer the real one than the gap without."], "structure": {"cell": {"a": 5.398, "b": 5.459, "c": 12.936, "beta": 101.56}, "sites": [["Bi", "2a", 0.0239, -0.0077, 0.1], ["Bi", "2a", 0.2587, 1, 0.4989], ["Bi", "2a", 0.43, 0.9779, 0.8978], ["Ti", "2a", 0.333, 0.5506, 0.6745], ["Nb", "2a", 0.1662, 0.5527, 0.3247], ["O", "2a", 0.0331, 0.5564, 0.1819], ["O", "2a", 0.0304, 0.7925, 0.6309], ["O", "2a", 0.0959, 0.2942, 0.6327], ["O", "2a", 0.2386, 0.7611, -0.0006], ["O", "2a", 0.2602, 0.2611, -0.0001], ["O", "2a", 0.3257, 0.5961, 0.4998], ["O", "2a", 0.3404, 0.5723, 0.8134], ["O", "2a", 0.3676, 0.8733, 0.33], ["O", "2a", 0.4708, 0.3715, 0.3302]], "relaxed_in": "r²SCAN", "starting_structure": "a calculated one from the Materials Project"}, "values": {"refractive_index_at_long_wavelengths": 2.4, "electronic_permittivity": 5.78, "refractive_index_at_589_nm": 2.5, "refractive_index_at_589_nm_by_polarisation": {"nearly perpendicular to the ab plane": 2.47, "along b": 2.49, "at 5° from a": 2.54}, "birefringence_at_long_wavelengths": 0.061, "birefringence_at_589_nm": 0.072, "abbe_number": 20, "onset_of_direct_absorption_at_1_per_μm_eV": 3.96, "onset_above_band_gap_eV": 0.24, "onset_of_direct_absorption_at_10_per_μm_eV": 4.46, "direct_absorption_at_589_nm_per_μm": 0, "efficiency_of_an_ideal_solar_cell_0.5_μm_thick_by_direct_absorption_percent": 0.1}, "ground_state": {"method": "r²SCAN", "program": "dft", "energy_above_hull_meV_per_atom": 0, "magnetic_order": "none"}, "notes_on_the_results": {"notes": ["Every transition is moved up by 1.01 eV, which without the coupling would make the least direct gap 4.08 eV, as in HSE06. The coupling narrows r²SCAN's least direct gap by 0.19 eV, to 2.88 eV, which the shift makes 3.88 eV. It narrows r²SCAN's band gap by 0.20 eV, and the same change turns the 3.92 eV in HSE06 into 3.72 eV.", "The polarisations' onsets lie close together: their spread, from where one reaches 1 per μm to where all do, is 0.08 eV.", "Up to 11 eV, the mean ε₂, smoothed, has peaks of 10 at 5.6 eV and 7.1 at 8.7 eV.", "Without the coupling, by the same functional and shift, absorption would reach 1 per μm at 4.10 eV, which is 0.18 eV above its band gap of 3.92 eV; the spread between polarisations would be 0.25 eV; the index at 589 nm would be 2.45; the Abbe number would be 22.9; a film's efficiency would be 0.0%.", "HSE06's own gap with the coupling is 3.55 eV, where this spectrum takes 3.72.", "The remaining notes are on the crystal's structure and ground state.", "Without spin–orbit coupling, a wide gap in r²SCAN of an oxide of Bi is typically within about 10% of the measured edge of absorption."]}, "run_times": {"this_property": ["r²SCAN single point (28 atoms, 30 k-points): 32 s on 4 vCPUs (AMD EPYC).", "HSE06 single point with band energies (28 atoms, 30 k-points, bands at 9 k-points): 2.9 min on 16 vCPUs (AMD EPYC).", "r²SCAN+SOC single point with band energies (28 atoms, 30 k-points, with a search for the band edges over many further k-points): 54 s on 16 vCPUs (AMD EPYC).", "r²SCAN+SOC single point with independent-particle optics (28 atoms, 60 k-points, 480-point k-mesh for the optics, 204 empty bands): 39 min on 32 vCPUs (AMD EPYC).", "r²SCAN single point with independent-particle optics (28 atoms, 60 k-points, 480-point k-mesh for the optics, 102 empty bands): 6.8 min on 16 vCPUs (AMD EPYC).", "r²SCAN single point with independent-particle optics (28 atoms, 48 k-points, 102 empty bands): 20 min on 4 vCPUs (AMD EPYC).", "Together these used 25 vCPU-hours."]}}